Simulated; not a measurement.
{"formula": "CuNb13O33", "space_group": "C2/m", "property": "phonon spectrum", "method": {"name": "harmonic phonons by finite displacements in r²SCAN", "program": "Our DFT code for the forces and phonopy 4.13 for the interpolation, with our own scripts for the force constants and sums", "known_error": "In our tests of r²SCAN, 11 of 136 crystals with a measured structure had an imaginary mode, and in 7 crystals whose lowest mode was at 20i to 73i cm⁻¹, VASP's lay within 9 cm⁻¹ of it."}, "notes": ["The force constants are from frozen waves at 6 distinct wavevectors, on a superlattice that is at least 7 Å across.", "The LO–TO splitting is from Born charges and ε∞ found by perturbation theory in our DFT code with r²SCAN.", "The optical frequencies at Γ are without the shift of the longitudinal modes.", "The zone's boundary is listed only where a wave doubles the cell.", "The dispersion's lines are in the reciprocal axes of the conventional cell, and run from Γ up to the wave that doubles the primitive cell. A point with * is interpolated, which is least sure for the lowest branches, and can make a real mode imaginary. At ζ = 0 the longitudinal modes have their shift for that direction. On a superlattice under 10 Å across, a low mode with * can be off by half or more, as one was in our test of HfVGe. Only the lowest and the highest modes are listed, and … stands for the rest.", "A negative frequency is an imaginary one.", "Wavevectors q are in the reciprocal axes of the conventional cell.", "The remaining notes are on the crystal's structure and ground state.", "r²SCAN binds monovalent Cu in oxides too weakly against divalent Cu and the metal, by about 0.1 eV for each Cu atom in our test against measurement. So it makes Cu₂O unstable against CuO and Cu, though the real one is stable.", "r²SCAN puts Cu's and Ag's filled d levels too high, so such a compound's gap is typically 0.8 to 1.5 eV too narrow, and can close."], "caution": "Some of these results are doubtful; see the notes after them.", "values": {"has_imaginary_modes": true, "most_imaginary_frequency_cm-1": -130, "most_imaginary_at": "Γ", "highest_frequency_cm-1": 1027, "optical_frequencies_at_gamma_cm-1": [-130, -65, -64, 57, 58, 62, 67, 70, 78, 79, 80, 85, 93, 97, 98, 102, 105, 109, 110, 120, 122, 125, 130, 131, 139, 144, 146, 153, 155, 163, 166, 171, 179, 181, 185, 185, 186, 186, 192, 194, 201, 208, 215, 215, 220, 227, 228, 236, 237, 239, 242, 242, 243, 248, 250, 257, 259, 261, 262, 262, 263, 267, 267, 268, 268, 271, 274, 278, 280, 280, 284, 286, 291, 292, 293, 295, 297, 300, 300, 311, 316, 317, 325, 334, 336, 346, 348, 352, 354, 375, 383, 402, 417, 420, 425, 436, 441, 443, 444, 452, 458, 460, 463, 465, 470, 473, 481, 491, 493, 495, 541, 543, 547, 559, 601, 611, 618, 631, 638, 639, 667, 670, 683, 694, 734, 758, 769, 802, 828, 883, 897, 922, 973, 986, 991, 992, 1001, 1001], "highest_longitudinal_frequency_at_gamma_cm-1": 1003, "frequencies_at_zone_boundary_cm-1": {"q = (0, 0, 1/2)": [-130, -65, -64, 35, 35, 40, 42, 63, 64, 70, 71, 73, 80, 81, 82, 90, 98, 100, 101, 104, 107, 113, 114, 120, 126, 128, 130, 134, 142, 145, 147, 162, 166, 168, 170, 174, 181, 182, 188, 194, 195, 198, 201, 208, 216, 219, 222, 224, 225, 232, 234, 234, 237, 240, 243, 243, 249, 255, 256, 258, 260, 262, 263, 265, 267, 269, 273, 274, 277, 278, 280, 281, 281, 286, 288, 288, 290, 292, 295, 302, 302, 310, 313, 316, 329, 330, 332, 337, 349, 352, 367, 374, 378, 383, 403, 417, 421, 424, 436, 438, 443, 448, 452, 458, 462, 465, 465, 470, 472, 478, 489, 491, 494, 541, 543, 565, 601, 611, 620, 621, 633, 638, 639, 670, 679, 680, 694, 748, 749, 785, 828, 886, 897, 921, 968, 977, 984, 994, 997, 999, 1000], "q = (1, 0, 0)": [-130, -65, -64, 33, 48, 51, 51, 59, 60, 65, 70, 75, 76, 81, 85, 90, 97, 99, 101, 102, 105, 115, 116, 118, 127, 132, 134, 135, 144, 149, 151, 153, 160, 162, 167, 167, 178, 181, 184, 192, 194, 200, 200, 204, 204, 214, 216, 224, 227, 229, 241, 242, 246, 248, 249, 252, 255, 255, 256, 257, 258, 260, 261, 261, 262, 263, 264, 270, 273, 275, 275, 280, 281, 283, 283, 288, 288, 296, 297, 300, 301, 310, 312, 321, 322, 330, 333, 346, 356, 356, 360, 368, 379, 390, 397, 407, 416, 424, 436, 443, 446, 452, 453, 465, 465, 465, 467, 469, 473, 480, 491, 494, 532, 541, 543, 555, 557, 601, 611, 620, 631, 638, 639, 667, 667, 682, 694, 745, 746, 774, 851, 881, 887, 922, 943, 982, 991, 991, 995, 996, 1009], "q = (1, 0, 1/2)": [-130, -65, -64, 46, 49, 56, 57, 58, 59, 61, 68, 69, 75, 79, 86, 92, 97, 98, 99, 108, 108, 114, 119, 121, 128, 131, 136, 139, 139, 141, 147, 149, 156, 162, 162, 176, 178, 180, 182, 183, 188, 201, 204, 213, 213, 220, 222, 225, 229, 236, 236, 239, 240, 243, 246, 250, 251, 254, 255, 258, 258, 260, 261, 261, 262, 268, 269, 269, 273, 273, 275, 280, 280, 282, 287, 288, 291, 296, 297, 298, 301, 312, 314, 317, 320, 328, 343, 343, 344, 359, 362, 374, 379, 390, 397, 408, 417, 425, 436, 443, 444, 452, 458, 461, 465, 465, 469, 469, 473, 486, 487, 492, 494, 541, 543, 565, 601, 610, 611, 622, 631, 638, 639, 666, 667, 680, 694, 735, 751, 755, 867, 869, 890, 924, 949, 981, 983, 990, 993, 1005, 1006], "q = (1/2, 1/2, 1/2)": [40, 49, 50, 73, 75, 88, 89, 90, 97, 100, 106, 110, 112, 115, 116, 117, 124, 132, 135, 137, 141, 151, 152, 156, 159, 168, 168, 175, 182, 184, 185, 192, 197, 199, 202, 203, 209, 211, 215, 218, 225, 226, 229, 231, 232, 237, 242, 246, 250, 257, 258, 266, 269, 274, 287, 288, 289, 298, 300, 300, 302, 303, 307, 313, 316, 322, 323, 327, 333, 334, 334, 337, 339, 342, 344, 348, 348, 349, 352, 357, 358, 361, 366, 370, 370, 371, 377, 379, 381, 388, 391, 395, 395, 398, 399, 400, 401, 403, 406, 414, 415, 425, 427, 443, 449, 454, 474, 492, 525, 525, 585, 591, 594, 602, 618, 618, 620, 621, 655, 657, 669, 681, 708, 710, 715, 717, 769, 770, 830, 843, 865, 876, 897, 902, 924, 926, 952, 954, 989, 995, 1027], "q = (1/2, 1/2, 0)": [40, 49, 50, 63, 68, 82, 86, 90, 96, 106, 108, 109, 111, 113, 118, 124, 126, 134, 135, 143, 145, 150, 152, 152, 164, 166, 169, 180, 181, 181, 189, 192, 194, 197, 200, 201, 205, 206, 214, 215, 219, 220, 228, 229, 235, 238, 246, 249, 257, 257, 263, 265, 271, 273, 286, 286, 289, 296, 298, 303, 304, 308, 309, 312, 316, 323, 326, 328, 331, 331, 333, 335, 339, 342, 343, 344, 346, 349, 357, 359, 360, 361, 367, 369, 370, 371, 377, 377, 382, 389, 390, 394, 396, 398, 399, 401, 404, 406, 407, 411, 412, 426, 427, 443, 449, 454, 474, 492, 524, 526, 585, 591, 594, 601, 618, 618, 621, 621, 655, 657, 670, 681, 708, 710, 715, 717, 770, 770, 836, 841, 860, 869, 906, 911, 920, 921, 952, 954, 991, 994, 1027]}, "dispersion_cm-1": {"(ζ, 0, 0)": {"ζ = 0": [-130, -65, -64, 0, 0, 0, 57, 58, 62, 69, 70, 78, 79, 85, 93, 97, 98, "…", 989, 991, 992, 1001, 1003], "ζ = 1/2*": [-130, -65, -64, 19, 29, 51, 54, 57, 60, 67, 68, 74, 78, 82, 86, "…", 989, 992, 995, 996, 1007], "ζ = 1": [-130, -65, -64, 33, 48, 51, 51, 59, 60, 65, 70, 75, 76, 81, 85, "…", 982, 991, 991, 995, 996, 1009]}, "(0, ζ, 0)": {"ζ = 0": [-114, -64, 0, 0, 0, 38, 57, 58, 62, 67, 70, 78, 79, 80, 85, 93, 97, "…", 986, 991, 992, 1001, 1001], "ζ = 1/2*": [40, 49, 50, 64, 68, 83, 87, 88, 97, 106, 108, 108, 112, 112, 117, "…", 952, 954, 991, 993, 1027], "ζ = 1": [-130, -65, -65, 32, 48, 51, 51, 59, 60, 65, 70, 75, 76, 81, 85, "…", 982, 991, 991, 995, 996, 1009]}, "(0, 0, ζ)": {"ζ = 0": [-130, -65, -64, 0, 0, 0, 57, 58, 62, 70, 70, 79, 79, 80, 85, 93, 97, "…", 986, 991, 993, 1001, 1001], "ζ = 1/4*": [-130, -65, -64, 18, 21, 42, 49, 55, 64, 70, 71, 71, 78, 79, 84, "…", 985, 992, 995, 1000, 1001], "ζ = 1/2": [-130, -65, -64, 35, 35, 40, 42, 63, 64, 70, 71, 73, 80, 81, 82, 90, "…", 984, 994, 997, 999, 1000]}}, "density_of_states": {"bin_width_cm-1": 100, "percent_of_modes": [8, 19, 22, 19, 9, 5, 7, 3, 3, 5, 0], "percent_imaginary": 0.2}, "mean_frequency_cm-1": null, "zero_point_energy_meV_per_atom": null, "vibrational_entropy_J_per_K_mol_atoms": null, "isochoric_heat_capacity_J_per_K_mol_atoms": null}, "structure": {"cell": {"a": 22.619, "b": 3.811, "c": 15.502, "beta": 91.55}, "sites": [["Cu", "2a", 0, 0, 0], ["Nb", "2c", 0, 0, 0.5], ["Nb", "4i", 0.0694, 0, 0.7285], ["Nb", "4i", 0.088, 0, 0.1805], ["Nb", "4i", 0.1389, 0, 0.9665], ["Nb", "4i", 0.156, 0, 0.4082], ["Nb", "4i", 0.2242, 0, 0.6384], ["Nb", "4i", 0.2927, 0, 0.8726], ["O", "2d", 0, 0.5, 0.5], ["O", "4i", 0.0125, 0, 0.2116], ["O", "4i", 0.0345, 0, 0.6198], ["O", "4i", 0.0731, 0, 0.0486], ["O", "4i", 0.0825, 0, 0.4531], ["O", "4i", 0.102, 0, 0.8649], ["O", "4i", 0.129, 0, 0.2896], ["O", "4i", 0.1526, 0, 0.6931], ["O", "4i", 0.1821, 0, 0.113], ["O", "4i", 0.1959, 0, 0.5267], ["O", "4i", 0.2235, 0, 0.9307], ["O", "4i", 0.2512, 0, 0.3624], ["O", "4i", 0.2664, 0, 0.7637], ["O", "4i", 0.3201, 0, 0.5989], ["O", "4i", 0.3456, 0, 0.0028], ["O", "4i", 0.3884, 0, 0.8336], ["O", "4i", 0.4294, 0, 0.2536]], "relaxed_in": "r²SCAN", "starting_structure": "a measured one from the Crystallography Open Database"}, "ground_state": {"method": "r²SCAN", "program": "our DFT code", "energy_above_hull_meV_per_atom": 3, "magnetic_order": "none"}, "notes_on_the_results": {"notes": ["There are imaginary modes at 4 of the 6 wavevectors that were calculated. The lowest calculated mode is 130i cm⁻¹ at Γ. It has 82% of its kinetic energy on Nb and 18% on O, and moves the atoms mostly along b. Nb moves furthest. So the crystal would distort at 0 K, unless zero-point motion prevents it. Heat can make such a structure stable, which harmonic phonons can't show.", "The sums over the modes don't count as values, since they need every mode to be real. With every imaginary mode, which is 0.2% of all, taken as a real one of the same size, the sums over the zone give a mean frequency of 368 cm⁻¹, a zero-point energy of 68.4 meV per atom, and at 298 K an entropy of 19.9 and a heat capacity of 18.9 J/(K·mol of atoms)."]}, "run_times": {"this_property": ["Our DFT code, r²SCAN single point, 391 runs: from 43 s (47 atoms, 56 k-points) to 2.5 min (94 atoms, 28 k-points) on 16 vCPUs, summing to 9.9 h.", "Our DFT code, r²SCAN DFPT permittivity and Born charges with their ground state (47 atoms, 40 k-points, further k-points of its own for the field's response): 2.7 min on 16 vCPUs (AMD EPYC).", "phonopy, phonon spectrum and thermal properties from given force constants (47 atoms): 19 s on 4 vCPUs (AMD EPYC).", "phonopy, phonon density of states from given force constants (47 atoms): 6 s on 4 vCPUs (AMD EPYC).", "phonopy, phonon dispersion from given force constants (47 atoms): 2 s on 4 vCPUs (AMD EPYC).", "Together these used 159 vCPU-hours."]}}